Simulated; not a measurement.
{"formula": "BaInSn4", "space_group": "F-43m", "property": "electric field gradients and quadrupole couplings", "method": {"name": "r²SCAN", "program": "dft", "known_error": "In our tests on 74 crystals, 83 quadrupole couplings of various elements lay typically 10% from the measured ones, and within 25% four times in five, though small ones can be far off."}, "notes": ["The gradients are for atoms at rest. Vzz is the tensor's principal value of largest size.", "Spin–orbit coupling is left out, which can move the gradients at and beside In and Sn. In our tests it moved some heavy elements' by next to nothing, and Bi's in Bi₂Se₃ by over half.", "The remaining notes are on the crystal's structure and ground state.", "r²SCAN puts grey tin, the reference for Sn, about 0.1 eV per atom too far below white tin, the metal (against the real difference in Mehl et al., arXiv:2010.07168). So a metal's formation energy can be about 0.1 eV too high for each Sn atom, as our fit to measured intermetallics also finds, with a wide scatter. That changes its energy above the hull only where elemental Sn is a competing phase."], "values": {"sites": {"Ba": {"Vzz_1e21_V_per_m2": 0.0}, "In": {"Vzz_1e21_V_per_m2": 0.0}, "Sn": {"Vzz_1e21_V_per_m2": 5.85, "asymmetry": 0.0, "Vzz_axis": "along ⟨111⟩"}}}, "structure": {"cell": {"a": 9.011}, "sites": [["Ba", "4a", 0, 0, 0], ["In", "4c", 0.25, 0.25, 0.25], ["Sn", "16e", 0.6261, 0.6261, 0.6261]], "relaxed_in": "r²SCAN", "starting_structure": "a calculated one from the Alexandria database"}, "ground_state": {"method": "r²SCAN", "program": "dft", "energy_above_hull_meV_per_atom": 143, "magnetic_order": "none"}, "notes_on_the_results": {"notes": ["Among the atoms of Sn, Vzz lies along 4 different directions.", "By Löwdin's projections, Sn's p orbital along the axis of Vzz holds 0.75 electrons, and the two across it 0.86 each on average. These counts move charge from anions to cations, so they compare only between sites with like neighbours, and to about 0.03 electron. In our tests an imbalance of under 0.2 electron followed the gradient poorly.", "The remaining notes are on the crystal's structure and ground state.", "Another structure of this formula, one from Alexandria in space group Immm, lies 97 meV per atom below the crystal."]}, "run_times": {"this_property": ["r²SCAN single point with electric field gradients, 2 runs (6 atoms): 10 s (1,024 k-points) and 12 s (13×13×13 k-mesh) on 4 vCPUs.", "r²SCAN single point (6 atoms, 8×8×8 k-mesh): 9 s on 4 vCPUs (Intel Xeon).", "Together these used 2.1 vCPU-minutes."]}}